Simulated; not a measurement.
{"kind": "the pinning of a ferroelectric domain wall by a point defect", "material": "Hf₀.₅Zr₀.₅O₂ (ordered, in planes that alternate along c)", "phase": "the polar orthorhombic phase (Pca2₁), with its long axis a, its polar and spacer layers of oxygen stacked along b, and its polar axis c. Its non-polar parent is taken as the cubic fluorite", "condition": "on its own relaxed lattice", "wall": "180° wall on (010), with the tetragonal pattern kept and the polar layers in register", "domains": "B is A under the operation (−a,b,−c) about a cation's site of the cubic fluorite. The tetragonal pattern is the oxygen columns' alternating shift along a.", "route": "As the wall moves, each oxygen stays within its own tetrahedron of cations.", "defect": "Y in place of Hf paired with a vacancy of O, with a charge of +1", "site": "at (0, 0, 0) and (−0.25, −0.25, 0.25) of the non-polar parent's cell. The oxygen's site has 3 cation neighbours in A and 3 in B", "method": "Plane-wave PAW DFT at 0 K, with no applied field and no zero-point energy, in our DFT code, whose builds are named with the runs below. The main method is r²SCAN+rVV10, on whose forces the structures were relaxed. The periodic cell has 216 sites and two walls, and is 45 Å long. Its vectors are held at the clean cell's, midway through a step. The defect repeats every 7.3 Å along the wall, one to 53 Å², and every energy is for that area. A uniform background balances its charge, with no correction. Its images make a charged sheet, whose field can attract a wall that is more polarisable than a domain. One wall was put at 4 places, 5.0 Å apart. At each, the defect began on its own site, wherever the switching had carried that, and its diffusion wasn't searched. Deep in a domain the defect lies 13.3 Å or more from either wall. Each time DFT relaxed it, the learned potential PET-MAD then relaxed 11 shaken copies, and DFT tried the lowest other forms that it found, and those from the wall's other places, if any. PET-MAD also relaxed up to 22 starts each time with one nearby oxygen moved by about 1 Å. DFT tried up to three low forms from those, and any like forms from the other places, short of a hop, which lowered none of the structures. Switching carries one part of the defect along, and a wall that leaves it behind wasn't calculated. A wall's stated distance leaves out any slide or lean of under a fifth of a step. At its lowest place, the host's moves and any empty site count from a clean cell whose wall lies only about there, which can shift them by 0.1 Å or more. A climbing elastic band joins each place to the next. It began on the clean wall's path, and on another too where PET-MAD found a lower one from other orders of the moving rows. The values in r²SCAN, PBEsol, LDA and HSE06 are single points on the main method's structures, stretched to each one's own lattice, which tend to agree better than separate relaxations would. At this wall the LDA can favour the form halfway through a step, where it usually has no point. So its barriers, which count from a band's ends, can lie far under its highest climbs, as they did by 21 to 69% in three alloys that are rich in Zr. Our DFT code's energies are on a shifted 2×2×1 k-mesh, at a cutoff of 540 eV (510 in HSE06). Its search for lower electronic states was on for each of those points, which were closed shells, without spin.", "numerical_checks": "For 55 cases in AlN, GaN and ZnO, a cell of 1.5 or 2 times the area, with longer columns, changed 54 bindings by 0.012 eV on average (7% of their mean size, and 0.15 eV at most, though some under 0.04 eV rose by half or more), and one by 0.22 eV, or 46% (GaN's N vacancy with a charge of +3, which took another form in the wider cell). But the barrier through the defect, less the clean wall's, fell in 46 of the 47 that have one, on average by about 100% of its mean size, and in nine enough to change its sign. For three defects in PbTiO₃, at 2.25 times the area, those two changes were 27% and 87%. For six at HfO₂'s Pbca wall, at twice the area, they were 7% and 104%, and for a charged vacancy the second changed sign. At another of HfO₂'s (010) walls three bindings fell by 8 to 38%, most for a charged vacancy that had held the wall partway through a step. So barriers, and such bindings, hold only for the cell that is named. Other walls of fluorites, and the niobates, hadn't been compared so. In 16 cases VASP's bindings on the same structures differed by 4% on average. Three times as many shaken copies changed none of 15 defects in AlN, HfO₂ and PbTiO₃ by over 1 meV, but shakes can miss a lower form altogether. Only fluorites can have had such starts, and the method says if they did. ", "series": ["The 180° wall on (010), with the tetragonal pattern kept and the polar layers in register, moving so that each oxygen stays within its own tetrahedron of cations, in Hf₀.₅Zr₀.₅O₂ (ordered, in planes that alternate along c), on its own relaxed lattice, with a defect at (0, 0, 0) and (−0.25, −0.25, 0.25) of the non-polar parent's cell, in a supercell of 216 sites, changing the defect", "The 180° wall on (010), with the tetragonal pattern kept and the polar layers in register, moving so that each oxygen stays within its own tetrahedron of cations, with Y in place of a cation paired with a vacancy of O, with a charge of +1, at (0, 0, 0) and (−0.25, −0.25, 0.25) of the non-polar parent's cell, in a supercell of 216 sites, changing the crystal"], "lab_check": "No measured wall energy, barrier or binding energy was found for HfO₂ or ZrO₂, so these values are unchecked. Of the first twelve 180° walls calculated in Hf₀.₅Zr₀.₅O₂, the main method's lowest is the one that is locally Pbca, which is the one that has been imaged (PMC8814215). That is a weak test, since earlier calculations agree. A preprint's line scans find more La at two of HfO₂'s walls than in the domains (arXiv:2603.15041), and our mark, set beforehand, was that La paired with a vacancy binds by over 0.05 eV at more than half of the walls. It does so at four of the six that were calculated, one of them by only 0.07 eV, and the other two give no binding, since the vacancy hops. That too is weak, as it tests only a sign, and our rule for telling a hop was settled after those runs.", "doubts": ["Some of these results are doubtful; see the notes after them."], "frame": "The wall lies in the xy plane, with the domain A above it and B below, and a step moves it upwards, so that B grows. From the non-polar parent, A's cations are shifted against its anions towards +x, and B's towards −x, and at a 90° wall both towards +z as well. A row is a line of atoms along x.", "meanings": "The binding energy is how far the lowest of the wall's places lies below the defect deep in the domain that it prefers. It's about zero or negative for a defect that repels the wall. It's counted from the named site, and another may be far lower even in a domain. The highest climb is the largest rise from any place to a later one as the wall passes, where steps beyond those calculated are taken to have the clean barrier.", "binding_energy_eV": {"r²SCAN+rVV10": 1.211, "r²SCAN": 1.072, "PBEsol": 1.127, "LDA": 1.315, "HSE06": 1.067}, "energy_deep_in_B_less_that_deep_in_A_eV": {"r²SCAN+rVV10": 0.068, "r²SCAN": 0.075, "PBEsol": 0.062, "LDA": 0.053, "HSE06": 0.046}, "clean_wall's_barrier_eV": {"r²SCAN+rVV10": 0.141, "r²SCAN": 0.158, "PBEsol": 0.127, "LDA": 0.08, "HSE06": 0.145}, "highest_climb_to_pass_the_defect_upwards_and_downwards_eV": {"r²SCAN+rVV10": [1.419, 1.352], "r²SCAN": [1.305, 1.23], "PBEsol": [1.316, 1.254], "LDA": [1.447, 1.394], "HSE06": [1.259, 1.213]}, "agreement": "The methods agree on the sign of the defect's binding energy to the wall, and span 19% of the largest value. The methods agree on the sign of the highest climb to pass the defect, in the harder direction, less the clean wall's barrier, and span 19% of the largest value.", "as_the_wall_passes": {"states": ["defect deep in A", "wall 1.8 Å below the pair's middle", "defect deep in B"], "energies_eV": {"r²SCAN+rVV10": [0.0, -1.211, 0.068], "r²SCAN": [0.0, -1.072, 0.075], "PBEsol": [0.0, -1.127, 0.062], "LDA": [0.0, -1.315, 0.053], "HSE06": [0.0, -1.067, 0.046]}}, "in_r²SCAN+rVV10": {"clean_wall_energy_mJ_per_m2": 368, "single_domain": {"lattice_Å": {"a": 5.251, "b": 5.039, "c": 5.063}, "change_of_polarisation_as_the_wall_passes_by_Berry_phases_µC_per_cm2": 107.8}, "deep_in_A": {"Y in place of Hf": {"distances_to_the_nearest_counter_ions_Å": [2.17, 2.21, 2.23, 2.27, 2.27, 2.28, 2.86, 3.49], "Bader_charge": 2.22}, "a vacancy of O": {"distances_of_the_nearest_counter_ions_from_the_empty_site_Å": [2.09, 2.32, 2.34, 3.26]}, "from_the_first_part_to_the_second_Å": [0.78, -0.87, -1.74], "furthest_move_of_a_host_atom": "O, by 0.41 Å"}, "deep_in_B": {"Y in place of Hf": {"distances_to_the_nearest_counter_ions_Å": [2.19, 2.21, 2.22, 2.26, 2.27, 2.28, 2.67, 3.58], "Bader_charge": 2.24}, "a vacancy of O": {"distances_of_the_nearest_counter_ions_from_the_empty_site_Å": [2.14, 2.25, 2.43, 3.3]}, "from_the_first_part_to_the_second_Å": [1.82, -0.58, -0.95], "furthest_move_of_a_host_atom": "O, by 0.57 Å"}, "at_the_lowest_of_the_wall's_places": {"Y in place of Hf": {"distances_to_the_nearest_counter_ions_Å": [2.18, 2.21, 2.25, 2.26, 2.27, 2.38, 2.44, 3.54], "Bader_charge": 2.24}, "a vacancy of O": {"distances_of_the_nearest_counter_ions_from_the_empty_site_Å": [2.12, 2.31, 2.48, 2.68]}, "from_the_first_part_to_the_second_Å": [1.16, -1.11, -1.39], "furthest_move_of_a_host_atom": "O, by 0.36 Å"}}, "from_the_last_filled_level_to_the_first_empty_one_on_the_k-mesh_deep_in_A_deep_in_B_and_at_the_lowest_place_eV": {"about": "The charged sheet bends the bands across this cell, which can narrow these by 1 eV or more, and in a squat cell its images can widen them. So they're neither the crystal's gap nor a lone defect's level.", "r²SCAN+rVV10": [3.2, 3.47, 3.67], "HSE06": [4.22, 4.5, 4.72], "with_the_walls_and_no_defect": {"r²SCAN+rVV10": 4.5, "HSE06": 5.62}}, "structure_in_r²SCAN+rVV10": {"about": "The atoms within 3.9 Å of the first-named part of the defect at the lowest of the wall's places, in Å from it.", "atoms": ["Y 0.000 0.000 0.000", "O -1.309 -1.300 1.165", "O -1.347 1.058 -1.392", "O -1.217 1.343 1.326", "O 1.380 1.176 1.347", "O 1.300 -1.601 0.952", "O 1.283 1.421 -1.420", "O -1.174 -1.665 -1.348", "Zr -2.405 2.418 0.019", "Zr 2.552 -0.236 2.399", "Hf 0.027 -2.579 2.390", "O 0.762 -0.842 3.351", "Zr -2.535 -0.265 2.457", "Hf 0.053 2.651 2.410", "Zr 2.625 2.476 -0.007", "Hf -0.121 2.573 -2.601", "Zr -2.438 -2.775 -0.007", "Zr -2.585 -0.044 -2.653", "Zr 2.592 0.061 -2.771", "Hf -0.115 -2.822 -2.656", "Zr 2.658 -2.833 0.019"]}, "notes_on_the_results": {"doubts": ["At 3 of its places the flat wall was no minimum, and all or part of it moved with no barrier.", "The wall rested on only one side of the defect, so no band passes it, and the highest climb is only an estimate from the clean barrier."]}, "run_times": ["r²SCAN+rVV10 relaxation of the unit cell in our DFT code, with starts or steps proposed by the learned potential PET-MAD, and its Berry phases (12 atoms): 55 s on 8 vCPUs (AMD EPYC).", "r²SCAN+rVV10 relaxations and elastic bands of a clean wall in our DFT code, with starts or steps proposed by the learned potential PET-MAD (108 atoms): 3,581 s on 8 vCPUs (AMD EPYC).", "r²SCAN+rVV10 single points in our DFT code, with a search for lower electronic states (108 atoms): 784 s on 8 vCPUs (AMD EPYC).", "r²SCAN+rVV10 relaxations and elastic bands of the clean wall in the defect's cell, in our DFT code, with starts or steps proposed by the learned potential PET-MAD (216 atoms): 1,965 s on 32 vCPUs (AMD EPYC).", "r²SCAN+rVV10 relaxations of the defect with the wall at one place, in our DFT code, with starts or steps proposed by the learned potential PET-MAD, 6 runs (215 atoms): 517 to 663 s each on 16 vCPUs (AMD EPYC, Intel Xeon).", "r²SCAN+rVV10 relaxations in our DFT code, where the defect's forms at the wall's places differed, from each other's (215 atoms): 1,139 s on 16 vCPUs (AMD EPYC).", "a search by the learned potential PET-MAD for forms of the defect with one anion moved far, and r²SCAN+rVV10 relaxations in our DFT code of any low ones, 6 runs (215 atoms): 263 to 603 s each on 16 vCPUs (AMD EPYC, Intel Xeon).", "r²SCAN+rVV10 single points in our DFT code, with a search for lower electronic states, 2 runs (215 to 216 atoms): 715 to 1,004 s each on 16 vCPUs (AMD EPYC).", "r²SCAN relaxation of the unit cell in our DFT code, with starts or steps proposed by the learned potential PET-MAD, and its Berry phases (12 atoms): 61 s on 8 vCPUs (AMD EPYC).", "r²SCAN single points in our DFT code, with a search for lower electronic states, 2 runs (215 to 216 atoms): 558 to 987 s each on 16 vCPUs (AMD EPYC).", "PBEsol relaxation of the unit cell in our DFT code, with starts or steps proposed by the learned potential PET-MAD, and its Berry phases (12 atoms): 62 s on 8 vCPUs (AMD EPYC).", "PBEsol single points in our DFT code, with a search for lower electronic states, 2 runs (215 to 216 atoms): 169 to 329 s each on 16 vCPUs (AMD EPYC, Intel Xeon).", "LDA relaxation of the unit cell in our DFT code, with starts or steps proposed by the learned potential PET-MAD, and its Berry phases (12 atoms): 55 s on 8 vCPUs (AMD EPYC).", "LDA single points in our DFT code, with a search for lower electronic states, 2 runs (215 to 216 atoms): 239 to 544 s each on 16 vCPUs (AMD EPYC, Intel Xeon).", "HSE06 relaxation of the unit cell in our DFT code, with starts or steps proposed by the learned potential PET-MAD (12 atoms): 60 s on 8 vCPUs (AMD EPYC).", "HSE06 single points in our DFT code, with a search for lower electronic states (216 atoms): 147 s on one H200.", "HSE06 single points in our DFT code, with a search for lower electronic states (215 atoms): 5,964 s on 32 vCPUs (Intel Xeon)."]}